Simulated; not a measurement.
{"formula": "Mg2ZnTeO6", "space_group": "R3", "property": "spontaneous polarisation and its reversal", "method": {"name": "r²SCAN, by the Berry phase along a path from a relaxed non-polar structure, at 0 K", "program": "The DFT code, with our own scripts for that structure, the path, the branch and the barrier", "known_error": "In our tests on 22 ferroelectric phases, the polarisation at 0 K was typically 28% from the one measured at finite temperature and usually too high, by half or more in all five with barriers under 5 meV per atom. At worst it was 6.6 times the measured one in SrBi₂Ta₂O₉ and 3.5 times in Sn₂P₂S₆, or 1.9 and 2.3 times other published values, which we took up only after seeing those misses. No measurement tests the barrier or the field."}, "notes": ["The polarisation is the change from the reference, a non-polar structure halfway to the reversed crystal, on the one branch that the Berry phase follows over 7 points of a path from there to the crystal, which are interpolated and not relaxed. It is the charge that this route carries, and one that moves other atoms, or turns whole molecules, can give another size or the opposite sign.", "The reference was relaxed with its symmetry held, and is given with its own axes, origin and order of sites.", "The shifts of the crystal's sites run from the reference to the crystal, and are measured from the mean of the O atoms.", "The ideal field comes from the path's steepest slope of the energy against the polarisation, with the whole crystal turning over at once. Real crystals switch at far lower fields, by moving the walls between domains, if they don't break down first.", "Of four far references that were found, DFT was given only the two that a learned potential, PET-OMat, chose after relaxing each itself. No value here is the potential's.", "References were sought only in the crystal's primitive cell. An antipolar order that needs a larger cell wasn't tried, and could lie far lower, even below the crystal.", "The values leave out spin–orbit coupling.", "The remaining notes are on the crystal's structure and ground state.", "The gap in r²SCAN is typically 20 to 30% too narrow, by our tests."], "caution": "Some of these results are doubtful; see the notes after them.", "structure": {"cell": {"a": 5.161, "c": 13.894}, "sites": [["Mg", "3a", 0, 0, 0], ["Mg", "3a", 0, 0, 0.49], ["Zn", "3a", 0, 0, 0.2162], ["Te", "3a", 0, 0, 0.6953], ["O", "9b", 0.001, 0.7099, 0.6043], ["O", "9b", 0.0299, 0.3351, 0.7639]], "relaxed_in": "r²SCAN", "starting_structure": "a calculated one from the Alexandria database"}, "values": {"spontaneous_polarisation_μC_per_cm2": 77.2, "switching_barrier_upper_bound_meV_per_atom": 104, "polar_well_depth_upper_bound_meV_per_atom": 54.4, "ideal_switching_field_upper_bound_MV_per_cm": 74.6, "its_components_along_the_axes_μC_per_cm2": {"c": 77.2}, "quanta_between_branches_μC_per_cm2": {"c": 208}, "shifts_along_the_polarisation_Å": {"Mg1": 1.49, "Mg2": 0.2, "Zn": 0.45, "Te": 0.16, "O1": 0.09, "O2": -0.09}, "reference_band_gap_eV": 2.93, "reference_energy_above_the_crystal_meV_per_atom": 54.4, "reference_structure": {"space_group": "R-3", "cell": {"a": 5.218, "c": 13.771}, "sites": [["Mg", "6c", 0, 0, 0.2912], ["Zn", "3a", 0, 0, 0], ["Te", "3b", 0, 0, 0.5], ["O", "18f", 0.0172, 0.2995, 0.5862]]}}, "ground_state": {"method": "r²SCAN", "program": "dft", "energy_above_hull_meV_per_atom": 25, "magnetic_order": "none"}, "notes_on_the_results": {"notes": ["The path has a hump, 49% of the way from the crystal to the reference. It may be far smaller or absent on a better path, and another route could be easier. Without the hump, the barrier would be the reference's own height.", "The path has a gap at every point that was calculated.", "Another reference, in space group R32, lies 436 meV per atom above the crystal. It gives no polarisation, since it has no gap, or one under 0.15 eV, in r²SCAN (whose gaps are usually too narrow).", "The search went on to far references, which take a large shear, or a shift of over 1.2 Å for some atom or 0.56 Å as a root mean square. Their paths' values are printed only for comparison, since a real crystal may well not switch by so long a route.", "A far one, in space group R32, lies 411 meV per atom above the crystal. Its unrelaxed path's barrier is 503 meV per atom, and it carries 77.2 μC/cm²."]}, "run_times": {"this_property": ["r²SCAN relaxation, 4 runs (10 atoms): from 8 s (108 k-points, 2 steps) to 14 s (108 k-points, 10 steps) on 4 vCPUs (AMD EPYC), summing to 45 s.", "r²SCAN relaxation, 3 runs (10 atoms): from 8 s (7×7×7 k-mesh, 4 steps) to 26 s (100 k-points, 26 steps) on 16 vCPUs (AMD EPYC), summing to 43 s.", "r²SCAN single point, 3 runs (10 atoms): from 10 s (7×7×7 k-mesh) to 20 s (1,024 k-points) on 4 vCPUs (AMD EPYC), summing to 42 s.", "r²SCAN single point (10 atoms, 350 k-points): 10 s on 16 vCPUs (AMD EPYC).", "r²SCAN single point with band energies, 5 runs (10 atoms): from 8 s (98 k-points, bands at 10 k-points) to 12 s (108 k-points, bands at 66 k-points) on 4 vCPUs (AMD EPYC), summing to 48 s.", "r²SCAN single point with Berry-phase polarisation, 17 runs (10 atoms): from 6 s (5×5×5 k-mesh) to 17 s (7×7×7 k-mesh) on 4 vCPUs (AMD EPYC), summing to 3.5 min.", "The learned potential PET-OMat, screening of polarisation-switching paths (10 atoms, 4 paths): 36 s on 4 vCPUs (AMD EPYC).", "Together these used 40 vCPU-minutes."]}}